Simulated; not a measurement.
{"formula": "ZnGa2GeN4", "space_group": "I-42m", "property": "Raman spectrum", "method": {"name": "harmonic modes at Γ, from force constants, Born charges and Raman tensors by perturbation theory in r²SCAN, with Placzek's formula for a powder's areas at 532 nm and 300 K, off resonance", "program": "The DFT code, with our own scripts for the modes, their symmetries and their areas", "known_error": "In our tests on 40 insulators, half of 110 measured Raman lines were met within 1.4%, and nine in ten within 7%; the line of largest area was the one that is measured strongest in 8 of 10 crystals (whose spectra we took from memory), and no efficiency was set against a measured one."}, "notes": ["Strongest means of largest area. Widths aren't calculated, and a narrow line may stand taller.", "Only a few kinds of bond are examined in naming a mode's motion, so it may also stretch others.", "The remaining notes are on the crystal's structure and ground state.", "The gap in r²SCAN is typically 20 to 30% too narrow, by our tests."], "caution": "Some of these results are doubtful; see the notes after them.", "structure": {"cell": {"a": 4.524, "c": 8.867}, "sites": [["Zn", "2a", 0, 0, 0], ["Ga", "4d", 0, 0.5, 0.25], ["Ge", "2b", 0, 0, 0.5], ["N", "8i", 0.234, 0.234, 0.3748]], "relaxed_in": "r²SCAN", "starting_structure": "a calculated one from the Alexandria database"}, "values": {"lines_allowed_by_symmetry": 14, "strongest_line_cm-1": 593, "strongest_line_percent_of_area": 51, "strongest_line_efficiency_1e-9_per_cm_per_sr": 140, "total_efficiency_1e-9_per_cm_per_sr": 280, "lines": [{"frequency_cm-1": 181, "symmetry": "E", "area_percent_of_strongest": "<1", "kinetic_energy_and_motion": "Zn 54%, Ga 37%"}, {"frequency_cm-1": 186, "symmetry": "B2", "area_percent_of_strongest": "<1", "kinetic_energy_and_motion": "Zn 72%, Ge 22%"}, {"frequency_cm-1": 206, "symmetry": "B1", "area_percent_of_strongest": 1, "kinetic_energy_and_motion": "Ga 97%"}, {"frequency_cm-1": 243, "symmetry": "E", "area_percent_of_strongest": 7, "kinetic_energy_and_motion": "Ga 53%, Ge 35%"}, {"frequency_cm-1": 294, "symmetry": "E", "area_percent_of_strongest": "<1", "kinetic_energy_and_motion": "Ga 54%, Ge 26%, Zn 16%"}, {"frequency_cm-1": 353, "symmetry": "B2", "area_percent_of_strongest": "<1", "kinetic_energy_and_motion": "Ga 47%, Ge 46%"}, {"frequency_cm-1": 511, "symmetry": "B2", "area_percent_of_strongest": 4, "kinetic_energy_and_motion": "N 86%"}, {"frequency_cm-1": 517, "symmetry": "E", "area_percent_of_strongest": 4, "kinetic_energy_and_motion": "N 88%"}, {"frequency_cm-1": 581, "symmetry": "E", "area_percent_of_strongest": 13, "kinetic_energy_and_motion": "N 88%; stretches Ga–N"}, {"frequency_cm-1": 593, "symmetry": "A1", "area_percent_of_strongest": 100, "kinetic_energy_and_motion": "N 100%"}, {"frequency_cm-1": 678, "symmetry": "B1", "area_percent_of_strongest": "<1", "kinetic_energy_and_motion": "N 97%; stretches Ga–N"}, {"frequency_cm-1": 691, "symmetry": "E", "area_percent_of_strongest": 13, "kinetic_energy_and_motion": "N 93%; stretches Ge–N"}, {"frequency_cm-1": 710, "symmetry": "B2", "area_percent_of_strongest": 6, "kinetic_energy_and_motion": "N 93%; stretches Ge–N"}, {"frequency_cm-1": 734, "symmetry": "A1", "area_percent_of_strongest": 47, "kinetic_energy_and_motion": "N 100%; stretches Ge–N"}], "optical_modes_by_where_symmetry_allows_them": {"Raman": "2A1 + 2B1", "Raman and infrared": "4B2 + 6E", "neither Raman nor infrared": "A2"}, "mean_electronic_permittivity": 5.56}, "ground_state": {"method": "r²SCAN", "program": "dft", "energy_above_hull_meV_per_atom": 6, "magnetic_order": "none"}, "notes_on_the_results": {"notes": ["In the vibration at 593 cm⁻¹, with the largest move of an atom taken as 0.1 Å, the first-order changes of length include +0.03 Å for Ge–N (1.86 Å long), +0.03 Å for Ga–N (1.95 Å long) and −0.10 Å for Zn–N (2.03 Å long).", "With a least direct gap of only 2.09 eV in r²SCAN, the Raman strengths are rough, and in our test a gap of 1.2 eV gave ZnO the wrong strongest line. They grow fast as a gap narrows, so any error in the gap shows in them, and a laser of 2.33 eV that is near the real gap, or above it, gives other strengths, by resonance.", "Polar modes are given at their transverse frequencies, with only the Raman area that is scattered within about 15 cm⁻¹ of those. Their longitudinal and oblique waves scatter at other frequencies, up to 785 cm⁻¹, and are left out of the lines, the total and the shares.", "A separate calculation of its harmonic spectrum, by frozen waves, found no imaginary mode at its own wavevectors."]}, "run_times": {"this_property": ["r²SCAN DFPT Γ-point phonons, permittivity and Born charges with their ground state (8 atoms, 147 k-points, further k-points of its own for the field's response): 83 s on 4 vCPUs (Intel Xeon Platinum 8488C).", "r²SCAN DFPT Raman tensors and χ⁽²⁾ with their ground state (8 atoms, 5×5×5 k-mesh, 8×8×8 k-mesh for the density and further k-points of its own for the field's response): 81 s on 16 vCPUs (AMD EPYC).", "Together these used 27 vCPU-minutes."]}}